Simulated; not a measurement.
{"formula": "In2SbP", "space_group": "P-4m2", "property": "surface energy and work function", "of": {"face": "(0 0 1)", "terminations": ["Sb, with In at 1.71 Å beneath it as cut", "In, with P at 1.40 Å beneath it as cut"]}, "method": {"name": "r²SCAN+rVV10 on a slab", "program": "dft", "known_error": "In our r²SCAN tests, work functions were 0.2 eV too low on average and up to 0.7 (37 faces of 16 crystals), and five elements' mean surface energies within 21% of measurement; compounds' are untested."}, "notes": ["The surface stress is rough: in our test on one face of a metal, it went from 0.8 to 1.9 N/m with the mesh and the thickness.", "The cut breaks 10.4 In–Sb (2.78 Å) bonds per nm², for the two new faces together.", "The slab's two sides differ, so its energy and stress are their means, and any pair of numbers is in the order of the terminations.", "The slab is bare and stoichiometric. A learned potential (PET-OMat) chose its cut and starting positions, from which r²SCAN+rVV10 relaxed it, with its middle held. A reconstruction may have been missed, and no other thickness was tried.", "The values leave out spin–orbit coupling."], "caution": "Some of these results are doubtful; see the notes after them.", "structure": {"cell": {"a": 4.38, "c": 6.221}, "sites": [["In", "2g", 0, 0.5, 0.2748], ["Sb", "1a", 0, 0, 0], ["P", "1c", 0.5, 0.5, 0.5]], "relaxed_in": "r²SCAN+rVV10", "starting_structure": "a calculated one from the Open Quantum Materials Database", "slab": {"atoms": 24, "thickness_A": 18.7, "surface_cell": {"a": 4.38, "b": 8.76, "gamma": 90.0}}}, "values": {"mean_surface_energy_J_per_m2": 0.88, "work_function_eV": [5.42, 3.74], "mean_tensile_surface_stress_averaged_over_directions_N_per_m": 1.0, "outer_atoms_move_out_from_slab_middle_A": [{"Sb": 0.13}, {"In": {"least": -0.46, "greatest": -0.03}}]}, "ground_state": {"method": "r²SCAN+rVV10", "program": "dft", "energy_above_hull_meV_per_atom": 51, "magnetic_order": "none"}, "notes_on_the_results": {"notes": ["Relaxing forms new Sb–Sb bonds of 2.81 Å, and doubles the face's cell.", "It moves In atoms by up to 1.1 Å, so the values are of a face that has rearranged, and may no longer end as it was cut.", "Another cut of this face gives 0.82 J/m², as the mean of its two sides.", "The remaining notes are on the crystal's structure and ground state.", "In r²SCAN+rVV10, a gap as narrow as this crystal's is often half the real one, or less."]}, "run_times": {"this_property": ["The learned potential PET-OMat, first guess at the structure, which DFT may not use (4 atoms): 7 s on 4 vCPUs (AMD EPYC).", "The learned potential PET-OMat, screening and relaxations of candidate slabs, 3 runs (at most 112 atoms): from 48 s (1 face) to 2.6 min (12 faces) on 16 vCPUs (AMD EPYC), summing to 4.3 min.", "r²SCAN+rVV10 relaxation in a fixed cell, 4 runs (cell with vacuum): from 33 s (16 atoms, 54 k-points, 4 steps) to 2.6 min (24 atoms, 45 k-points, 8 steps) on 16 vCPUs (Intel Xeon), summing to 5.2 min.", "r²SCAN+rVV10 single point, 6 runs: from 11 s (8 atoms, 891 k-points) to 79 s (28 atoms, 63 k-points, cell with vacuum) on 16 vCPUs (Intel Xeon), summing to 4.5 min.", "r²SCAN+rVV10 single point, 2 runs (4 atoms): 45 s (1,755 k-points) and 3.0 min (1,890 k-points) on 4 vCPUs (Intel Xeon).", "r²SCAN+rVV10 single point with band energies, 3 runs (cell with vacuum): from 45 s (16 atoms, 117 k-points, bands at 26 k-points) to 73 s (28 atoms, 63 k-points, bands at 16 k-points) on 16 vCPUs (Intel Xeon), summing to 3.0 min.", "Together these used 4.8 vCPU-hours.", "These runs were for 4 cuts of its faces together."]}}